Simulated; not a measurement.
{"material": "amorphous SiO₂/largely crystalline HfO₂ with an oxide layer of 50% Be and 50% Tm", "family": "dipole layers between amorphous silica and largely crystalline hafnia", "design": {"dopant": "Be", "codopant": "Tm", "share": 50}, "added_cations_1e14_per_cm2": {"Be": 3.63, "Tm": 3.63}, "method": "Learned potentials made this structure. NEP89 quenched the two films, and PET-MAD relaxed them, and then, with every mass set to 25 u, melted the middle of the stack at 5000 K, held it at 3200 K for 4.5 ps, cooled it to 1400 K in 9 ps and then to 100 K, and relaxed it. r²SCAN in our DFT code at 500 eV (PAW, Γ point, dipole correction) then relaxed it for up to 12 steps, towards 0.12 eV/Å. Atoms tagged 0 stayed where the potentials put them, and those tagged 2 moved as one body. The undoped stacks' and crystalline oxides' values were calculated beforehand in our DFT code, with the same PAW files. A threshold shift is the vacuum step of a blank, which is the same stack with a layer of HfO₂, less this stack's. The learned potential is poor for open 4f shells, so it melted Lu in place of Tm, and only the DFT relaxation tells the two apart. There Tm is trivalent, with its 4f electrons held in the core, so their levels are left out of the gap.", "check_against_measurements": "This method missed its check: for six elements, differences between mean shifts were 0.32 V off, where 0.25 was allowed and predicting no change gives 0.44. That supports a large change's direction, and not its size. The other quantities are unchecked. No measured shift was compared for Be. No measured shift was compared for Tm.", "limits": "There is no silicon channel, gate metal or fixed charge, and the layer was put at the interface by hand. The potentials have no explicit long-range electrostatics. PET-MAD's energies favour large dipoles more than r²SCAN's do, so it probably exaggerates differences between layers. The slab's free faces can set its gap. The melt's height is fixed by an assumed volume for each oxide, which the added thickness mostly repeats.", "note": "This is one small glass. Its step scatters from glass to glass by 0.6 to 1.2 V, depending on the layer, so only the mean of many is a prediction. A state's shares are as our DFT code divides it among the atoms, and another division would give other shares.", "caution": "Some of these results are doubtful; see the notes after them.", "zero_of_the_shifts": "The blank only adds HfO₂ to HfO₂, which should shift nothing, yet its vacuum step lies 0.26 ± 0.05 V from that of the stack with no layer, for an unknown cause. So the zero of these shifts is unsure by about that much, and those from the blank were mostly more negative than the measured ones. This layer's mean shift is negative from the blank and positive from the stack with no layer, so the calculation doesn't show which way it moves a threshold.", "threshold_shift_of_all_cells_V": {"mean": -0.06, "standard_error": 0.083, "cells": 127, "mean_from_the_stack_with_no_layer": 0.203}, "r2SCAN": {"vacuum_step_hafnia_less_silica_eV": -1.167, "slab_gap_eV": 4.026, "highest_filled_state_shares": {"O": 0.95, "Si": 0.0, "Hf": 0.05, "Be": 0.0, "Tm": 0.0}, "lowest_empty_state_shares": {"O": 0.37, "Si": 0.0, "Hf": 0.61, "Be": 0.0, "Tm": 0.02}, "threshold_shift_V": 0.433, "largest_force_left_eV_per_angstrom": 0.494, "dopants": {"Be": {"effective_coordination_number": 2.97, "oxygen_bond_angstrom": 1.54, "share_of_its_oxygens_on_Si": 0.67, "share_of_its_oxygens_on_Hf": 0.58}, "Tm": {"effective_coordination_number": 5.55, "oxygen_bond_angstrom": 2.223, "share_of_its_oxygens_on_Si": 0.63, "share_of_its_oxygens_on_Hf": 0.53}}, "Si_O_Si_bridges": 39, "oxygens_on_one_Si": 18, "O_O_bonds": 0}, "structure_from_the_learned_potentials": {"cell_angstrom": [10.5, 10.5, 28.0], "elements": "O O Si O O O O O O O Si O O O Si Si O O Si Si O O Si Si O O Si O Si Si O Si Si Si Si Si O Si Si O Si O Si O O O O O Si O O O O O O Si O O O O O O O Si O O Si O O O O O O Hf Hf Hf O O O Hf O O O O O Hf O O O Hf Hf Hf O O O Hf O O O O O Hf O O O O O O O Hf O O O O Hf O Hf O O Hf Hf O O O Hf O O O O O Hf O Hf Hf Hf Hf O Hf O O O Hf O Hf Be Tm Be Tm O O O O Tm Be Tm O O O O O O Be", "tags": "101000101101001011110110100000111000111111111010111100001000001000010111221122212111221111121222212112122121221211111212211122222221111211122221111111111111111111", "positions_angstrom": [[8.402, 9.207, 9.837], [10.096, 2.97, 6.034], [1.458, 9.541, 11.089], [10.276, 7.886, 8.157], [8.275, 9.634, 7.514], [0.673, 5.413, 7.275], [8.14, 4.051, 10.309], [6.567, 9.819, 5.369], [1.197, 6.44, 9.799], [1.16, 0.462, 11.87], [7.968, 6.648, 6.383], [5.483, 1.569, 12.925], [10.433, 0.871, 7.578], [6.603, 4.826, 8.375], [5.838, 6.373, 12.66], [10.237, 1.318, 6.024], [2.582, 6.999, 14.977], [4.165, 2.471, 17.106], [5.802, 0.855, 14.381], [0.673, 6.719, 11.362], [8.426, 7.992, 5.527], [4.076, 0.447, 10.066], [6.61, 2.053, 11.859], [3.906, 7.888, 7.933], [1.622, 6.292, 12.658], [9.047, 0.356, 5.399], [1.273, 0.52, 8.409], [5.052, 3.951, 6.553], [8.095, 9.594, 5.901], [8.754, 8.41, 8.465], [6.62, 1.887, 15.286], [4.268, 9.445, 10.616], [3.379, 1.866, 9.738], [2.573, 0.771, 5.869], [4.541, 2.48, 7.004], [5.128, 10.182, 6.034], [2.961, 9.155, 11.53], [7.632, 0.234, 17.572], [6.914, 9.248, 12.407], [5.609, 9.317, 11.45], [6.594, 4.474, 10.078], [4.3, 6.751, 12.745], [1.914, 1.922, 12.251], [2.942, 2.536, 11.163], [9.779, 5.995, 11.562], [2.347, 10.496, 7.305], [4.437, 0.334, 15.117], [4.578, 6.407, 7.784], [8.89, 2.753, 9.528], [9.882, 2.313, 10.707], [6.19, 5.588, 11.216], [5.933, 3.057, 10.738], [7.896, 7.128, 7.952], [5.435, 1.147, 6.716], [3.135, 2.264, 6.208], [9.962, 4.317, 6.996], [7.305, 0.625, 11.28], [4.354, 2.448, 8.61], [2.32, 7.533, 7.694], [6.473, 6.124, 6.026], [8.878, 5.3, 6.273], [1.109, 0.936, 5.189], [4.231, 8.399, 9.415], [0.96, 6.769, 8.169], [9.624, 3.639, 8.443], [4.681, 8.892, 6.919], [5.628, 5.337, 7.176], [1.898, 1.831, 9.07], [3.78, 10.468, 5.11], [6.87, 7.644, 12.755], [0.604, 2.724, 12.778], [1.176, 9.876, 9.536], [5.739, 5.538, 20.88], [6.994, 2.035, 22.461], [5.677, 5.633, 18.823], [3.087, 4.139, 17.491], [8.462, 5.54, 21.066], [5.74, 2.036, 20.879], [5.702, 0.287, 22.836], [6.337, 6.359, 15.94], [5.7, 7.292, 22.835], [9.928, 0.266, 19.266], [5.202, 8.04, 16.656], [9.906, 7.164, 19.28], [0.447, 3.788, 22.827], [9.578, 7.288, 21.354], [8.573, 9.397, 12.567], [10.178, 2.044, 16.559], [10.414, 8.946, 17.324], [3.486, 0.564, 17.371], [8.889, 9.073, 14.548], [6.996, 9.034, 22.461], [4.502, 5.626, 16.917], [3.214, 2.039, 21.075], [5.742, 9.033, 20.877], [9.577, 3.788, 21.353], [0.448, 0.287, 22.828], [7.891, 7.646, 15.788], [8.464, 9.037, 21.067], [6.797, 4.784, 17.178], [6.654, 9.992, 13.91], [4.326, 7.291, 21.365], [10.099, 6.069, 16.91], [8.143, 7.286, 22.884], [2.889, 3.788, 22.887], [4.53, 7.291, 19.186], [5.701, 3.79, 22.836], [2.172, 6.111, 18.017], [8.141, 3.788, 22.879], [1.739, 9.037, 22.461], [9.586, 3.869, 19.203], [0.447, 7.288, 22.828], [4.366, 10.428, 19.19], [9.877, 0.454, 14.348], [3.288, 7.349, 16.812], [1.968, 4.403, 15.78], [10.423, 2.106, 18.577], [0.49, 5.532, 20.871], [8.023, 1.708, 18.076], [1.74, 5.536, 22.46], [6.996, 5.538, 22.46], [1.768, 0.856, 18.496], [7.752, 9.395, 18.484], [4.451, 4.072, 19.141], [9.577, 0.289, 21.355], [3.212, 9.04, 21.075], [2.888, 0.288, 22.89], [3.212, 5.54, 21.074], [0.487, 2.036, 20.873], [8.143, 0.286, 22.882], [4.328, 0.289, 21.366], [8.462, 10.373, 16.217], [8.9, 7.714, 17.626], [0.99, 9.532, 18.821], [5.708, 8.958, 18.672], [4.328, 3.79, 21.364], [0.496, 8.362, 11.515], [0.611, 6.038, 15.039], [2.678, 9.083, 17.573], [0.489, 9.033, 20.873], [8.46, 2.037, 21.067], [1.741, 2.037, 22.459], [2.886, 7.288, 22.888], [0.378, 5.402, 18.724], [9.525, 0.915, 15.773], [6.328, 2.688, 17.148], [7.86, 0.19, 9.781], [9.48, 4.112, 12.268], [10.284, 7.774, 14.538], [8.003, 1.53, 9.032], [2.709, 1.814, 13.621], [7.047, 7.066, 18.385], [0.995, 2.726, 14.983], [2.932, 6.748, 13.364], [9.394, 0.934, 12.294], [1.446, 3.588, 18.454], [10.128, 4.535, 14.318], [6.001, 0.225, 17.378], [7.926, 2.613, 12.662], [2.144, 1.026, 15.907], [6.211, 5.639, 14.109], [3.089, 0.906, 14.74]]}, "structure_after_r2SCAN": {"cell_angstrom": [10.5, 10.5, 28.0], "elements": "O O Si O O O O O O O Si O O O Si Si O O Si Si O O Si Si O O Si O Si Si O Si Si Si Si Si O Si Si O Si O Si O O O O O Si O O O O O O Si O O O O O O O Si O O Si O O O O O O Hf Hf Hf O O O Hf O O O O O Hf O O O Hf Hf Hf O O O Hf O O O O O Hf O O O O O O O Hf O O O O Hf O Hf O O Hf Hf O O O Hf O O O O O Hf O Hf Hf Hf Hf O Hf O O O Hf O Hf Be Tm Be Tm O O O O Tm Be Tm O O O O O O Be", "tags": "101000101101001011110110100000111000111111111010111100001000001000010111221122212111221111121222212112122121221211111212211122222221111211122221111111111111111111", "positions_angstrom": [[8.492, 9.306, 9.809], [10.096, 2.97, 6.034], [1.425, 9.479, 11.045], [10.276, 7.886, 8.157], [8.275, 9.634, 7.514], [0.673, 5.413, 7.275], [8.048, 3.875, 10.223], [6.567, 9.819, 5.369], [1.156, 6.409, 9.785], [1.085, 0.411, 11.778], [7.968, 6.648, 6.383], [5.356, 1.403, 12.785], [10.433, 0.871, 7.578], [6.603, 4.826, 8.375], [5.528, 6.019, 12.528], [10.237, 1.318, 6.024], [2.465, 6.79, 14.81], [3.779, 2.219, 16.886], [5.509, 0.77, 14.305], [0.495, 6.65, 11.291], [8.426, 7.992, 5.527], [4.131, 0.396, 10.062], [6.499, 1.94, 11.75], [3.906, 7.888, 7.933], [1.357, 6.101, 12.596], [9.047, 0.356, 5.399], [1.273, 0.52, 8.409], [5.052, 3.951, 6.553], [8.095, 9.594, 5.901], [8.754, 8.41, 8.465], [6.235, 1.87, 15.215], [4.269, 9.393, 10.637], [3.423, 1.816, 9.735], [2.573, 0.771, 5.869], [4.541, 2.48, 7.004], [5.128, 10.182, 6.034], [2.929, 9.116, 11.511], [7.486, 0.141, 17.401], [6.594, 8.911, 12.722], [5.597, 9.15, 11.487], [6.53, 4.385, 10.011], [3.987, 6.351, 12.48], [1.852, 1.881, 12.105], [2.999, 2.491, 11.141], [9.587, 5.938, 11.396], [2.347, 10.496, 7.305], [4.133, 0.201, 14.996], [4.578, 6.407, 7.784], [8.79, 2.626, 9.344], [9.707, 2.008, 10.501], [6.147, 5.571, 11.071], [5.802, 3.054, 10.731], [7.896, 7.128, 7.952], [5.435, 1.147, 6.716], [3.135, 2.264, 6.208], [9.962, 4.317, 6.996], [7.148, 0.66, 10.952], [4.354, 2.448, 8.61], [2.32, 7.533, 7.694], [6.473, 6.124, 6.026], [8.878, 5.3, 6.273], [1.109, 0.936, 5.189], [4.239, 8.371, 9.417], [0.96, 6.769, 8.169], [9.624, 3.639, 8.443], [4.681, 8.892, 6.919], [5.628, 5.337, 7.176], [1.92, 1.8, 9.095], [3.78, 10.468, 5.11], [6.342, 7.353, 13.13], [0.595, 2.797, 12.476], [1.198, 9.818, 9.484], [5.492, 5.384, 20.557], [6.747, 1.882, 22.138], [5.429, 5.55, 18.488], [2.851, 3.954, 17.178], [8.216, 5.386, 20.744], [5.493, 1.882, 20.556], [5.455, 0.133, 22.513], [6.081, 6.098, 15.492], [5.454, 7.139, 22.513], [9.551, 0.063, 18.92], [5.058, 7.853, 16.467], [9.899, 7.163, 18.938], [0.2, 3.634, 22.505], [9.332, 7.134, 21.031], [8.221, 9.092, 12.709], [9.872, 2.012, 16.288], [9.884, 8.741, 16.785], [3.009, 0.366, 17.169], [8.985, 8.949, 14.657], [6.75, 8.881, 22.138], [4.297, 5.429, 16.581], [2.968, 1.885, 20.752], [5.496, 8.879, 20.555], [9.33, 3.634, 21.03], [0.201, 0.134, 22.506], [7.692, 7.399, 15.565], [8.217, 8.883, 20.744], [6.624, 4.736, 16.871], [6.294, 9.848, 14.024], [4.08, 7.137, 21.043], [9.87, 5.821, 16.685], [7.897, 7.132, 22.561], [2.642, 3.634, 22.565], [4.225, 7.154, 18.837], [5.454, 3.636, 22.513], [1.994, 5.89, 17.732], [7.895, 3.634, 22.557], [1.492, 8.883, 22.138], [9.353, 3.754, 18.914], [0.2, 7.134, 22.506], [4.048, 10.207, 18.86], [9.712, 0.423, 14.104], [3.124, 7.202, 16.638], [1.769, 4.19, 15.477], [10.092, 1.949, 18.269], [0.243, 5.378, 20.549], [7.838, 1.632, 17.922], [1.494, 5.382, 22.137], [6.749, 5.384, 22.138], [1.337, 0.603, 18.238], [7.558, 9.176, 18.117], [4.344, 3.867, 18.795], [9.331, 0.135, 21.032], [2.965, 8.887, 20.752], [2.641, 0.135, 22.568], [2.966, 5.386, 20.751], [0.24, 1.882, 20.55], [7.897, 0.133, 22.56], [4.081, 0.135, 21.044], [8.185, 10.444, 15.962], [8.544, 7.343, 17.417], [0.468, 9.222, 18.41], [5.514, 8.844, 18.39], [4.082, 3.636, 21.041], [0.433, 8.312, 11.484], [0.454, 5.802, 14.826], [2.216, 8.842, 17.31], [0.242, 8.879, 20.55], [8.213, 1.883, 20.744], [1.494, 1.884, 22.137], [2.64, 7.134, 22.566], [0.212, 5.214, 18.445], [9.135, 0.993, 15.429], [5.965, 2.522, 17.144], [7.731, 0.224, 9.529], [9.353, 3.958, 12.064], [10.258, 7.592, 14.34], [7.855, 1.534, 8.678], [2.55, 1.728, 13.523], [6.898, 6.921, 18.536], [0.727, 2.508, 14.688], [2.71, 6.487, 13.245], [9.143, 0.564, 11.984], [1.206, 3.395, 18.136], [9.885, 4.362, 14.126], [5.857, 0.18, 17.305], [7.852, 2.387, 12.567], [1.734, 0.711, 15.631], [5.868, 5.062, 13.834], [2.791, 0.7, 14.568]]}, "notes_on_the_results": {"known_limit": "Where our DFT code holds a lanthanide's 4f shell in the core, it uses pslibrary's PAW files with an added f projector. That projector was set by agreement with VASP, so a repeat in VASP isn't wholly independent. "}, "run_times": ["melt and quench of 2 cells with the learned potential PET-MAD, 64 runs (162 atoms): 2,083 to 5,245 s each on 4 vCPUs (AMD EPYC, Intel Xeon).", "r²SCAN relaxation in our DFT code, 128 runs (162 atoms): 116 to 1,040 s each on 16 vCPUs (AMD EPYC, Intel Xeon).", "HSE06 single point in our DFT code, 4 runs (162 atoms): 441 to 1,067 s each on 16 vCPUs (AMD EPYC, Intel Xeon)."]}